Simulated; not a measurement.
{"formula": "Ba3Pd4P4", "space_group": "Pmmm", "property": "plasma frequency and Fermi velocity", "method": {"name": "r²SCAN", "program": "The DFT code and BoltzTraP2 26.3.1", "known_error": "In our tests on 28 metals, its plasma frequencies missed the measured ones by 13% in the median and were mostly too high, most of all in the magnets Fe and FeSn, at 1.7 and 2.6 times the measured."}, "notes": ["BoltzTraP2 interpolated the bands from 1056 irreducible k-points. The sums over the Fermi surface are at 300 K, without spin–orbit coupling. The plasma frequency is Drude's, unscreened. All electrons are taken to have one mean free path λ, which isn't calculated. Correlations that make electrons heavier are left out."], "structure": {"cell": {"a": 4.261, "b": 4.514, "c": 12.392}, "sites": [["Ba", "1a", 0, 0, 0], ["Ba", "2s", 0.5, 0, 0.2948], ["Pd", "1c", 0, 0, 0.5], ["Pd", "1h", 0.5, 0.5, 0.5], ["Pd", "2r", 0, 0.5, 0.1921], ["P", "2r", 0, 0.5, 0.3934], ["P", "2t", 0.5, 0.5, 0.0931]], "relaxed_in": "r²SCAN", "starting_structure": "a calculated one from the Open Quantum Materials Database"}, "values": {"plasma_frequency_eV": 3.12, "rms_fermi_velocity_1e5_m_per_s": 5.35, "resistivity_times_mean_free_path_1e-16_ohm_m2": 28.7, "lowest_plasma_frequency_eV": 2.68, "highest_plasma_frequency_eV": 3.76, "resistivity_times_mean_free_path_along_best_axis_1e-16_ohm_m2": 20.2, "resistivity_times_mean_free_path_along_worst_axis_1e-16_ohm_m2": 39.6}, "ground_state": {"method": "r²SCAN", "program": "dft", "energy_above_hull_meV_per_atom": 28, "magnetic_order": "none"}, "notes_on_the_results": {"notes": ["The plasma frequency is 3.76 eV along a, 2.80 along c and 2.68 along b, with a root mean square of 3.12. On their own k-mesh, these sums have 0.28 states per eV and atom at the Fermi level.", "The resistivity times λ is 20.2 × 10⁻¹⁶ Ω m² along a, 33.8 along b and 39.6 along c, with a harmonic mean of 28.7."]}, "run_times": {"this_property": ["r²SCAN single point with band energies, 7 runs (11 atoms, 196 k-points): from 8 s (bands at 165 k-points) to 32 s (bands at 1,056 k-points) on 16 vCPUs (AMD EPYC), summing to 2.1 min.", "BoltzTraP2, band interpolation and Boltzmann transport, 4 runs (11 atoms, 4 bands): from 4 s (70 irreducible k-points) to 10 s (1,056 irreducible k-points) on 4 vCPUs (Intel Xeon), summing to 22 s.", "Together these used 35 vCPU-minutes."]}}